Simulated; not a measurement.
{"formula": "LiZnPO4·H2O", "space_group": "Pna2_1", "property": "spin–orbit splittings at the band edges", "method": {"name": "r²SCAN with spin–orbit coupling", "program": "dft", "known_error": "In our tests on 11 semiconductors with no atom heavier than tellurium, r²SCAN's split-off energies were typically 5% under the measured ones (in Carrier and Wei, arXiv:cond-mat/0403409), while its gaps are usually too narrow, and its spin splittings have had only one test against measurement (Sakano et al., arXiv:1205.3005)."}, "notes": ["The bands, and so the gap, were made self-consistent with spin–orbit coupling, with no atom moved.", "Coordinates of k are in the reciprocal axes of the conventional cell.", "The remaining notes are on the crystal's structure and ground state.", "The gap in r²SCAN is typically 20 to 30% too narrow, by our tests."], "structure": {"cell": {"a": 10.789, "b": 7.946, "c": 4.978}, "sites": [["Li", "4a", 0.1906, 0.1881, 0], ["Zn", "4a", 0.1237, 0.3786, 0.4998], ["H", "4a", -0.0168, 1.0039, 0.6118], ["H", "4a", 0.025, 0.8228, 0.5804], ["P", "4a", 0.1636, 0.5942, 0.9964], ["O", "4a", 0.0221, 0.0904, 0.9874], ["O", "4a", 0.0436, 0.6866, 0.9199], ["O", "4a", 0.1613, 0.4142, 0.8773], ["O", "4a", 0.1788, 0.5794, 0.3039], ["O", "4a", 0.2263, 0.1917, 0.3777]], "relaxed_in": "r²SCAN", "starting_structure": "a calculated one from the Materials Project"}, "values": {"r²SCAN_gap_without_the_coupling_eV": 4.89, "r²SCAN_gap_with_the_coupling_eV": 4.89, "valence_top_at": "near k = (0, 0.42, 0)", "conduction_bottom_at": "Γ", "valence_spin_splitting_meV": 5, "valence_spin_splitting_coefficient_α_eV_Å": 0.12, "conduction_spin_splitting_meV": 0, "conduction_spin_splitting_coefficient_α_eV_Å": "under 0.05"}, "ground_state": {"method": "r²SCAN", "program": "dft", "energy_above_hull_meV_per_atom": 11, "magnetic_order": "none"}, "notes_on_the_results": {"notes": ["Without the coupling, neither edge is a threefold level that lies clear of the other bands, so no split-off energy is given.", "Spins at the valence edge: the band's two branches lie 5.2 meV apart. The edge lies 0.066 Å⁻¹ from the zone-boundary point k = (0, 0.5, 0), where time reversal makes them meet, and 1.9 meV higher than the band there. Near that point they part by 2αk, with a linear coefficient α of 0.12 eV Å along [0 1 0] and next to nothing across it. The spins keep mostly to one axis, along [1 0 0]. Their component along it makes up 100% of their squared length, with each direction of k weighted by its splitting squared. Rashba's pattern makes up 50% of the spins' squared length, with the same weights.", "Spins at the conduction edge: the band's two branches lie within 1 meV of each other. Near Γ they have no splitting that is linear in k, or one with a coefficient under 0.05 eV Å.", "The remaining notes are on the crystal's structure and ground state.", "Another structure of this formula, a measured one (COD 7028168) in space group Pca2_1, lies 5 meV per atom below the crystal."]}, "run_times": {"this_property": ["r²SCAN+SOC single point with band energies (40 atoms, 45 k-points, with a search for the band edges over many further k-points): 2.1 min on 16 vCPUs (AMD EPYC)."]}}